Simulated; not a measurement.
{"formula": "Cs2ZnSn3Se8", "space_group": "P2_12_12_1", "property": "relaxed structure and ground state", "method": {"name": "SCAN", "program": "VASP 6.6.1", "in_general": "The crystal is relaxed with density functional theory in VASP, a plane-wave PAW code, using SCAN, a meta-GGA functional, with spin. DFT starts from a learned potential's guess (PET-MAD or PET-OMat) where that lies near the starting structure, and from the starting structure too where the guess goes far. A few collinear magnetic orders are tried wherever a moment survives, and the relaxation keeps the starting symmetry unless such an order lowers it. All this is at 0 K, for perfectly ordered crystals, without zero-point energy, spin–orbit coupling, a Hubbard U or long-range dispersion forces. VASP gives the energies, forces and stresses, and our own optimiser moves the atoms and the cell, with the stress corrected for the finite cutoff."}, "structure": {"cell": {"a": 7.884, "b": 13.015, "c": 18.654}, "sites": [["Cs", "4a", 0.2147, 0.192, 0.1591], ["Cs", "4a", 0.252, 0.1276, 0.5532], ["Zn", "4a", 0.0136, 1.0042, 0.3462], ["Sn", "4a", 0.0049, 0.4846, 0.6494], ["Sn", "4a", 0.2208, 0.4347, 0.9856], ["Sn", "4a", 0.2428, 0.4514, 0.3192], ["Se", "4a", 0.0057, 0.1122, 0.9579], ["Se", "4a", 0.0075, 0.1136, 0.7447], ["Se", "4a", 0.0349, 0.9034, 0.2335], ["Se", "4a", 0.0389, 0.884, 0.4483], ["Se", "4a", 0.2306, 0.6212, 0.1546], ["Se", "4a", 0.2239, 0.3596, 0.8581], ["Se", "4a", 0.2352, 0.6247, 0.9471], ["Se", "4a", 0.2493, 0.1294, 0.3523]], "relaxed_in": "SCAN", "starting_structure": "a measured one from the Crystallography Open Database", "before_relaxation": {"space_group": "P2_12_12_1", "cell": {"a": 7.815, "b": 12.653, "c": 18.375}, "sites": [["Cs", "4a", 0.2308, 0.1818, 0.1561], ["Cs", "4a", 0.2489, 0.1285, 0.5534], ["Zn", "4a", 0.015, 0.9987, 0.3469], ["Sn", "4a", 0.0018, 0.4866, 0.6508], ["Sn", "4a", 0.2285, 0.4298, 0.9851], ["Sn", "4a", 0.2385, 0.4483, 0.3186], ["Se", "4a", 0.0099, 0.1189, 0.9552], ["Se", "4a", 0.0125, 0.1146, 0.7405], ["Se", "4a", 0.0327, 0.8893, 0.2356], ["Se", "4a", 0.0377, 0.8777, 0.4527], ["Se", "4a", 0.2321, 0.62, 0.1561], ["Se", "4a", 0.2399, 0.357, 0.8555], ["Se", "4a", 0.2422, 0.6245, 0.9492], ["Se", "4a", 0.2482, 0.1313, 0.3517]]}}, "values": {"volume_Å3_per_atom": 34.18, "density_g_per_cm3": 4.58, "formation_energy_eV_per_atom": -0.75, "band_gap_eV": 1.56, "least_direct_gap_eV": 1.56, "magnetic_order": "none"}, "measured": ["Measured at an unlisted temperature: a = 7.815 Å, b = 12.653 Å and c = 18.375 Å (Morris et al., Chemistry of Materials, 2013; COD 4001812). The relaxed volume is 5.3% larger. In the measured cell, the relaxed fractional coordinates put every atom within 0.19 Å of its measured place. One Cs atom's nearest Cs in the measured crystal lies at 4.36 Å, and in the relaxed one those two lie 4.61 Å apart. Either the calculation or the measurement may be at fault, since published coordinates are often much less sure than the cell."], "notes_on_the_results": {"notes": ["Relaxed Cs₂ZnSn₃Se₈: space group P2_12_12_1, 56 atoms in the primitive cell, 34.18 Å³ per atom, 4.58 g/cm³", "Neighbours: Cs1 has 10 Se at 3.70 to 4.50 Å, 2 Zn at 4.44 and 4.55 Å and 2 Sn at 4.51 and 4.52 Å [1 more Se at 4.81 Å]. Cs2 has 9 Se at 3.75 to 4.09 Å. Zn has 4 Se (1 at 2.46, 2 at 2.47 and 1 at 2.48 Å) [ZnSe₄ tetrahedron, angles 100 to 117°]. Sn1, Sn2 and Sn3 have 4 Se at 2.48 to 2.60 Å [SnSe₄ tetrahedron, angles 96 to 117°]. Se1 and Se7 have 2 Sn at 2.55 to 2.60 Å (84 to 98° apart) and 3 Cs at 3.78 to 4.23 Å. Se2 and Se6 have 2 Sn at 2.55 to 2.59 Å (84 to 96° apart) and 2 Cs at 3.87 to 4.08 Å. Se3 and Se4 have 1 Sn at 2.48 Å, 1 Zn at 2.47 to 2.48 Å (Sn–Se–Zn 98°) and 3 Cs at 3.78 to 4.50 Å. Se5 has 1 Zn at 2.46 Å, 1 Sn at 2.50 Å (Zn–Se–Sn 108°) and 1 Cs at 3.78 Å. Se8 has 1 Zn at 2.47 Å, 1 Sn at 2.50 Å (Zn–Se–Sn 102°) and 2 Cs at 3.70 and 3.75 Å. The shortest Sn–Sn distance is 3.45 Å and Zn–Sn 3.75 Å.", "DFT ends in this structure both from the starting structure and from a learned potential's guess.", "Formation energy: −0.750 eV per atom, from bcc Cs (space group Im-3m), hcp Zn (space group P6_3/mmc), grey Sn (space group Fd-3m) and trigonal Se (space group P3_121).", "Magnetism: no moments survive from a start with parallel spins.", "Band gap (SCAN): 1.56 eV, direct, at Γ."]}, "run_times": {"this_calculation": ["The learned potential PET-MAD, first guess at the structure, which DFT may not use (56 atoms): 26 s on 4 vCPUs (AMD EPYC).", "VASP, SCAN single point, 3 runs (56 atoms): from 68 min to 4.7 h (both of those: 4 k-points, spin-polarised, light settings) on 16 vCPUs, summing to 7.0 h.", "The learned potential PET-OMat, finite-difference Hessian to precondition DFT's relaxation, 2 runs (56 atoms): 22 to 25 s each on 4 vCPUs.", "VASP, SCAN relaxation, 2 runs (56 atoms, 4 k-points): 3.6 h (4 steps) and 4.5 h (6 steps) on 32 vCPUs.", "VASP, SCAN single point with band energies (56 atoms, 6 k-points, bands at 44 k-points): 8.2 h on 32 vCPUs (AMD EPYC).", "Together these used 633 vCPU-hours."]}}